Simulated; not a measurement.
{"formula": "NiAl2O4", "space_group": "P4_122", "property": "shifts of the vibrations at Γ with pressure", "method": {"name": "harmonic modes at Γ, from force constants by displacements in r²SCAN+U, in cells with 2% less and more volume, with the shape and atoms relaxed, in the same magnetic order", "program": "The DFT code, with our own scripts for the modes and their slopes", "known_error": "We haven't tested a magnet's slopes against measurement, but in 14 insulators without moments, half of 62 measured slopes, all under 10 cm⁻¹ per GPa, were met within 0.4."}, "notes": ["A Grüneisen parameter is −d ln ν/d ln V, and a slope is that times the frequency over the bulk modulus, both at zero pressure and 0 K.", "Polar modes are taken at their transverse frequencies.", "In our tests, two codes' Grüneisen parameters differed by up to 0.15 for lines above 170 cm⁻¹, and mostly by up to 0.4 for those from 90 to 150, and none under 90 was compared.", "The remaining notes are on the crystal's structure and ground state.", "In our tests on oxides of divalent Mn or Ni, the gap in r²SCAN with a U was mostly too narrow, by up to 1.8 eV.", "r²SCAN+U can choose the wrong magnetic order, or give one to a crystal that really has none."], "values": {"highest_mode_slope_cm-1_per_GPa": 4.8, "highest_mode_gruneisen_parameter": 1.35, "least_gruneisen_parameter_of_modes_from_50_cm-1": 0.34, "modes": [{"frequency_cm-1": 172, "symmetry": "B1", "allowed_in": "Raman", "gruneisen_parameter": 0.51, "slope_cm-1_per_GPa": 0.4, "kinetic_energy_and_motion": "Ni 79%"}, {"frequency_cm-1": 184, "symmetry": "A2", "allowed_in": "infrared", "gruneisen_parameter": 0.46, "slope_cm-1_per_GPa": 0.4, "kinetic_energy_and_motion": "Ni 65%, O 22%"}, {"frequency_cm-1": 186, "symmetry": "B2", "allowed_in": "Raman", "gruneisen_parameter": 0.5, "slope_cm-1_per_GPa": 0.4, "kinetic_energy_and_motion": "Ni 66%, O 21%"}, {"frequency_cm-1": 186, "symmetry": "A1", "allowed_in": "Raman", "gruneisen_parameter": 0.34, "slope_cm-1_per_GPa": 0.3, "kinetic_energy_and_motion": "Ni 61%, Al 20%, O 19%"}, {"frequency_cm-1": 192, "symmetry": "E", "allowed_in": "Raman and infrared", "gruneisen_parameter": 0.75, "slope_cm-1_per_GPa": 0.6, "kinetic_energy_and_motion": "Ni 83%"}, {"frequency_cm-1": 233, "symmetry": "E", "allowed_in": "Raman and infrared", "gruneisen_parameter": 0.61, "slope_cm-1_per_GPa": 0.6, "kinetic_energy_and_motion": "Ni 79%"}, {"frequency_cm-1": 237, "symmetry": "B1", "allowed_in": "Raman", "gruneisen_parameter": 0.48, "slope_cm-1_per_GPa": 0.5, "kinetic_energy_and_motion": "Al 65%, O 27%"}, {"frequency_cm-1": 243, "symmetry": "B2", "allowed_in": "Raman", "gruneisen_parameter": 0.84, "slope_cm-1_per_GPa": 0.9, "kinetic_energy_and_motion": "Ni 78%"}, {"frequency_cm-1": 255, "symmetry": "A2", "allowed_in": "infrared", "gruneisen_parameter": 0.65, "slope_cm-1_per_GPa": 0.7, "kinetic_energy_and_motion": "Ni 51%, Al 35%"}, {"frequency_cm-1": 273, "symmetry": "E", "allowed_in": "Raman and infrared", "gruneisen_parameter": 1.14, "slope_cm-1_per_GPa": 1.4, "kinetic_energy_and_motion": "Al 42%, Ni 41%, O 16%"}, {"frequency_cm-1": 290, "symmetry": "B2", "allowed_in": "Raman", "gruneisen_parameter": 1.12, "slope_cm-1_per_GPa": 1.4, "kinetic_energy_and_motion": "Al 57%, O 39%"}, {"frequency_cm-1": 295, "symmetry": "A2", "allowed_in": "infrared", "gruneisen_parameter": 0.7, "slope_cm-1_per_GPa": 0.9, "kinetic_energy_and_motion": "Al 63%, O 33%"}, {"frequency_cm-1": 311, "symmetry": "A2", "allowed_in": "infrared", "gruneisen_parameter": 0.69, "slope_cm-1_per_GPa": 0.9, "kinetic_energy_and_motion": "O 52%, Al 38%"}, {"frequency_cm-1": 312, "symmetry": "B1", "allowed_in": "Raman", "gruneisen_parameter": 1.03, "slope_cm-1_per_GPa": 1.4, "kinetic_energy_and_motion": "Al 53%, O 47%"}, {"frequency_cm-1": 314, "symmetry": "E", "allowed_in": "Raman and infrared", "gruneisen_parameter": 0.96, "slope_cm-1_per_GPa": 1.3, "kinetic_energy_and_motion": "Al 54%, O 43%"}, {"frequency_cm-1": 315, "symmetry": "A1", "allowed_in": "Raman", "gruneisen_parameter": 1.24, "slope_cm-1_per_GPa": 1.7, "kinetic_energy_and_motion": "Al 53%, Ni 33%"}, {"frequency_cm-1": 331, "symmetry": "E", "allowed_in": "Raman and infrared", "gruneisen_parameter": 0.94, "slope_cm-1_per_GPa": 1.4, "kinetic_energy_and_motion": "Al 69%, O 26%"}, {"frequency_cm-1": 345, "symmetry": "E", "allowed_in": "Raman and infrared", "gruneisen_parameter": 1.29, "slope_cm-1_per_GPa": 1.9, "kinetic_energy_and_motion": "O 56%, Al 42%"}, {"frequency_cm-1": 360, "symmetry": "B2", "allowed_in": "Raman", "gruneisen_parameter": 1.31, "slope_cm-1_per_GPa": 2.1, "kinetic_energy_and_motion": "Al 54%, O 27%, Ni 19%"}, {"frequency_cm-1": 362, "symmetry": "A1", "allowed_in": "Raman", "gruneisen_parameter": 1.32, "slope_cm-1_per_GPa": 2.1, "kinetic_energy_and_motion": "O 98%"}, {"frequency_cm-1": 370, "symmetry": "E", "allowed_in": "Raman and infrared", "gruneisen_parameter": 1.39, "slope_cm-1_per_GPa": 2.3, "kinetic_energy_and_motion": "O 72%, Al 23%"}, {"frequency_cm-1": 375, "symmetry": "A2", "allowed_in": "infrared", "gruneisen_parameter": 1.18, "slope_cm-1_per_GPa": 1.9, "kinetic_energy_and_motion": "O 87%"}, {"frequency_cm-1": 386, "symmetry": "B2", "allowed_in": "Raman", "gruneisen_parameter": 1.38, "slope_cm-1_per_GPa": 2.3, "kinetic_energy_and_motion": "O 97%"}, {"frequency_cm-1": 387, "symmetry": "E", "allowed_in": "Raman and infrared", "gruneisen_parameter": 1.22, "slope_cm-1_per_GPa": 2.1, "kinetic_energy_and_motion": "O 77%"}, {"frequency_cm-1": 412, "symmetry": "E", "allowed_in": "Raman and infrared", "gruneisen_parameter": 1.11, "slope_cm-1_per_GPa": 2.0, "kinetic_energy_and_motion": "O 57%, Al 26%, Ni 17%"}, {"frequency_cm-1": 432, "symmetry": "A2", "allowed_in": "infrared", "gruneisen_parameter": 1.39, "slope_cm-1_per_GPa": 2.6, "kinetic_energy_and_motion": "O 74%, Ni 19%"}, {"frequency_cm-1": 439, "symmetry": "B2", "allowed_in": "Raman", "gruneisen_parameter": 1.38, "slope_cm-1_per_GPa": 2.7, "kinetic_energy_and_motion": "O 68%, Ni 22%"}, {"frequency_cm-1": 441, "symmetry": "A2", "allowed_in": "infrared", "gruneisen_parameter": 1.23, "slope_cm-1_per_GPa": 2.4, "kinetic_energy_and_motion": "O 78%"}, {"frequency_cm-1": 441, "symmetry": "B1", "allowed_in": "Raman", "gruneisen_parameter": 1.29, "slope_cm-1_per_GPa": 2.5, "kinetic_energy_and_motion": "O 56%, Al 35%"}, {"frequency_cm-1": 442, "symmetry": "E", "allowed_in": "Raman and infrared", "gruneisen_parameter": 1.32, "slope_cm-1_per_GPa": 2.6, "kinetic_energy_and_motion": "O 85%"}, {"frequency_cm-1": 450, "symmetry": "B2", "allowed_in": "Raman", "gruneisen_parameter": 1.28, "slope_cm-1_per_GPa": 2.5, "kinetic_energy_and_motion": "O 60%, Al 35%"}, {"frequency_cm-1": 453, "symmetry": "A1", "allowed_in": "Raman", "gruneisen_parameter": 1.38, "slope_cm-1_per_GPa": 2.7, "kinetic_energy_and_motion": "Al 56%, O 43%"}, {"frequency_cm-1": 456, "symmetry": "B1", "allowed_in": "Raman", "gruneisen_parameter": 0.96, "slope_cm-1_per_GPa": 1.9, "kinetic_energy_and_motion": "O 83%, Al 16%"}, {"frequency_cm-1": 462, "symmetry": "A1", "allowed_in": "Raman", "gruneisen_parameter": 1.21, "slope_cm-1_per_GPa": 2.5, "kinetic_energy_and_motion": "O 87%"}, {"frequency_cm-1": 473, "symmetry": "E", "allowed_in": "Raman and infrared", "gruneisen_parameter": 1.43, "slope_cm-1_per_GPa": 3.0, "kinetic_energy_and_motion": "O 55%, Al 44%"}, {"frequency_cm-1": 496, "symmetry": "A2", "allowed_in": "infrared", "gruneisen_parameter": 1.8, "slope_cm-1_per_GPa": 3.9, "kinetic_energy_and_motion": "O 50%, Al 49%; stretches Al–O"}, {"frequency_cm-1": 498, "symmetry": "B1", "allowed_in": "Raman", "gruneisen_parameter": 1.72, "slope_cm-1_per_GPa": 3.8, "kinetic_energy_and_motion": "O 70%, Al 30%; stretches Al–O"}, {"frequency_cm-1": 506, "symmetry": "E", "allowed_in": "Raman and infrared", "gruneisen_parameter": 1.12, "slope_cm-1_per_GPa": 2.5, "kinetic_energy_and_motion": "O 65%, Al 27%"}, {"frequency_cm-1": 526, "symmetry": "E", "allowed_in": "Raman and infrared", "gruneisen_parameter": 1.19, "slope_cm-1_per_GPa": 2.8, "kinetic_energy_and_motion": "O 49%, Al 47%; stretches Al–O"}, {"frequency_cm-1": 543, "symmetry": "E", "allowed_in": "Raman and infrared", "gruneisen_parameter": 1.3, "slope_cm-1_per_GPa": 3.1, "kinetic_energy_and_motion": "O 95%; stretches Al–O"}, {"frequency_cm-1": 545, "symmetry": "A2", "allowed_in": "infrared", "gruneisen_parameter": 1.08, "slope_cm-1_per_GPa": 2.6, "kinetic_energy_and_motion": "Al 86%; stretches Al–O"}, {"frequency_cm-1": 559, "symmetry": "B2", "allowed_in": "Raman", "gruneisen_parameter": 1.1, "slope_cm-1_per_GPa": 2.7, "kinetic_energy_and_motion": "Al 68%, O 30%; stretches Al–O"}, {"frequency_cm-1": 577, "symmetry": "A1", "allowed_in": "Raman", "gruneisen_parameter": 1.17, "slope_cm-1_per_GPa": 3.0, "kinetic_energy_and_motion": "O 98%"}, {"frequency_cm-1": 577, "symmetry": "B2", "allowed_in": "Raman", "gruneisen_parameter": 1.2, "slope_cm-1_per_GPa": 3.0, "kinetic_energy_and_motion": "O 74%, Al 25%; stretches Al–O"}, {"frequency_cm-1": 586, "symmetry": "B1", "allowed_in": "Raman", "gruneisen_parameter": 0.96, "slope_cm-1_per_GPa": 2.5, "kinetic_energy_and_motion": "O 78%, Al 21%"}, {"frequency_cm-1": 593, "symmetry": "E", "allowed_in": "Raman and infrared", "gruneisen_parameter": 0.93, "slope_cm-1_per_GPa": 2.4, "kinetic_energy_and_motion": "O 80%, Al 20%"}, {"frequency_cm-1": 604, "symmetry": "B1", "allowed_in": "Raman", "gruneisen_parameter": 1.22, "slope_cm-1_per_GPa": 3.2, "kinetic_energy_and_motion": "O 87%; stretches Al–O"}, {"frequency_cm-1": 607, "symmetry": "E", "allowed_in": "Raman and infrared", "gruneisen_parameter": 1.44, "slope_cm-1_per_GPa": 3.9, "kinetic_energy_and_motion": "O 52%, Al 47%; stretches Al–O"}, {"frequency_cm-1": 626, "symmetry": "A1", "allowed_in": "Raman", "gruneisen_parameter": 1.06, "slope_cm-1_per_GPa": 2.9, "kinetic_energy_and_motion": "O 76%, Al 23%; stretches Al–O"}, {"frequency_cm-1": 632, "symmetry": "A2", "allowed_in": "infrared", "gruneisen_parameter": 2.2, "slope_cm-1_per_GPa": 6.1, "kinetic_energy_and_motion": "O 73%, Al 27%; stretches Al–O"}, {"frequency_cm-1": 643, "symmetry": "B1", "allowed_in": "Raman", "gruneisen_parameter": 1.85, "slope_cm-1_per_GPa": 5.2, "kinetic_energy_and_motion": "O 69%, Al 31%; stretches Al–O"}, {"frequency_cm-1": 672, "symmetry": "E", "allowed_in": "Raman and infrared", "gruneisen_parameter": 1.87, "slope_cm-1_per_GPa": 5.5, "kinetic_energy_and_motion": "O 79%, Al 21%; stretches Al–O"}, {"frequency_cm-1": 681, "symmetry": "B2", "allowed_in": "Raman", "gruneisen_parameter": 1.92, "slope_cm-1_per_GPa": 5.7, "kinetic_energy_and_motion": "O 75%, Al 25%; stretches Al–O"}, {"frequency_cm-1": 690, "symmetry": "E", "allowed_in": "Raman and infrared", "gruneisen_parameter": 1.88, "slope_cm-1_per_GPa": 5.7, "kinetic_energy_and_motion": "O 74%, Al 25%; stretches Al–O"}, {"frequency_cm-1": 697, "symmetry": "A1", "allowed_in": "Raman", "gruneisen_parameter": 1.72, "slope_cm-1_per_GPa": 5.3, "kinetic_energy_and_motion": "O 67%, Al 33%; stretches Al–O"}, {"frequency_cm-1": 700, "symmetry": "A2", "allowed_in": "infrared", "gruneisen_parameter": 1.92, "slope_cm-1_per_GPa": 5.9, "kinetic_energy_and_motion": "O 71%, Al 29%; stretches Al–O"}, {"frequency_cm-1": 724, "symmetry": "B1", "allowed_in": "Raman", "gruneisen_parameter": 1.68, "slope_cm-1_per_GPa": 5.3, "kinetic_energy_and_motion": "O 70%, Al 30%; stretches Al–O"}, {"frequency_cm-1": 732, "symmetry": "E", "allowed_in": "Raman and infrared", "gruneisen_parameter": 1.44, "slope_cm-1_per_GPa": 4.6, "kinetic_energy_and_motion": "O 89%; stretches Al–O"}, {"frequency_cm-1": 742, "symmetry": "B2", "allowed_in": "Raman", "gruneisen_parameter": 1.46, "slope_cm-1_per_GPa": 4.8, "kinetic_energy_and_motion": "O 98%; stretches Al–O"}, {"frequency_cm-1": 770, "symmetry": "A1", "allowed_in": "Raman", "gruneisen_parameter": 1.31, "slope_cm-1_per_GPa": 4.4, "kinetic_energy_and_motion": "O 100%; stretches Al–O"}, {"frequency_cm-1": 801, "symmetry": "E", "allowed_in": "Raman and infrared", "gruneisen_parameter": 1.35, "slope_cm-1_per_GPa": 4.8, "kinetic_energy_and_motion": "O 73%, Al 27%; stretches Al–O"}], "bulk_modulus_GPa": 228, "percent_change_of_axes_for_1_percent_of_volume": {"a": 0.33, "c": 0.35}}, "structure": {"cell": {"a": 5.699, "c": 7.998}, "sites": [["Ni", "4a", 0, 0.247, 0], ["Al", "4b", 0.5, 0.2457, 0], ["Al", "4c", 0.2551, 0.2551, 0.375], ["O", "8d", 0.0103, 0.2671, 0.7428], ["O", "8d", 0.2662, 0.4915, 0.9883]], "relaxed_in": "r²SCAN+U (U = 2.4 eV on Ni)", "starting_structure": "a calculated one from the Open Quantum Materials Database"}, "ground_state": {"method": "r²SCAN+U", "program": "dft", "energy_above_hull_meV_per_atom": 0, "magnetic_order": "antiferromagnetic"}, "notes_on_the_results": {"notes": ["A separate calculation of its harmonic spectrum, by frozen waves, found no imaginary mode at its own wavevectors."]}, "run_times": {"this_property": ["r²SCAN+U relaxation in a fixed cell, 5 runs (56 atoms, 5×5×5 k-mesh, spin-polarised): from 84 s (2 steps) to 2.1 min (4 steps) on 16 vCPUs (AMD EPYC), summing to 8.8 min.", "r²SCAN+U finite-difference Γ-point phonons with their ground state, 3 runs (56 atoms, 3×3×3 k-mesh, spin-polarised): 9.1 to 20 min each on 16 vCPUs (AMD EPYC), summing to 39 min.", "Together these used 13 vCPU-hours."]}}